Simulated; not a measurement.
{"material": "amorphous Ge₉₃Zn₇ oxide", "family": "optical oxide films and glasses", "design": {"base": "Ge", "second": "Zn", "second_percent": 7, "third": null, "third_percent": 0, "fourth": null, "fourth_percent": 0}, "nominal_atomic_percent": {"Ge": 31.74, "O": 65.87, "Zn": 2.39}, "method": "One cell of this glass, which learned potentials quenched from the melt and DFT then relaxed. One cell's values scatter about the glass's. Springs kept the hot anions from pairing. So fast a quench leaves more disorder than a real glass has, and the composition may really crystallise or unmix. VASP then calculated the cells in r²SCAN+rVV10 at one k-point, without spin. A cell counts as relaxed if no force is over 0.15 eV/Å. A learned potential proposes how the ions follow a strain or a field, and directions in which it slides are pinned. That can leave one cell's modulus a fifth too high. The moduli are Voigt's averages, an upper bound. Neighbours are counted within 1.32 times the cation's usual distance to its three nearest anions, and their means are over the cations. The mean bond length averages each kind of bond's median. The formation energy is from the elements' crystals and molecules, whose runs had their own cutoff and k-meshes, with no correction. The electrons' responses are plain r²SCAN's. The spectrum is of independent electrons on a finer mesh, with the empty bands raised by HSE06's shift. Tauc's line is fitted where α is 30,000 to 200,000 per cm, and no gap is given where it ends well below the cells' lowest transitions. The index is at 633 nm, from ε∞ in a finite field, with that spectrum's dispersion.", "check_against_measurements": {"summary": "Against measurements on dense films and bulk glasses of oxides and oxynitrides, this method's mean error, and its root-mean-square error in a change, were: density 1% low and 5% (45 cases); Young's modulus 18% low and 21% (29 cases); index 1% high and 3% (34 cases); dielectric constant κ 3% low and 37% (76 cases); Tauc gap 13% low and 23% (31 cases, and 1 with no value). Over amorphous materials of all sorts, they were 1% high and 2% for 50 bond lengths, and 1% high and 13% for 53 coordination numbers. No formation energy or thermal conductivity was compared.", "properties": {"density": {"bar": "met", "least_change_taken_as_resolved": "12%"}, "Young's modulus": {"bar": "missed, with an error in a change of 21% (23% among films), against a bar of 11% and 64% for predicting no change", "least_change_taken_as_resolved": "26%"}, "refractive index": {"bar": "missed, with an error in a change of 4.1% among films, against a bar of 3.5% and 19% for predicting no change", "least_change_taken_as_resolved": "7%"}, "dielectric constant κ": {"bar": "missed, with an error in a change of 37% (45% among films), against a bar of 15% and 90% for predicting no change", "least_change_taken_as_resolved": "57%"}, "Tauc gap": {"bar": "missed, with an error in a change of 23%, against a bar of 9% and 39% for predicting no change", "least_change_taken_as_resolved": "26%"}, "mean bond length": {"bar": "missed, with an error in a change of 2.7% among films, against a bar of 2% and 22% for predicting no change", "least_change_taken_as_resolved": "4%"}, "mean coordination number": {"bar": "missed, with an error in a change of 13% (15% among films), against a bar of 10% and 69% for predicting no change", "least_change_taken_as_resolved": "17%"}}}, "atoms_in_the_cell": {"Ge": 31, "O": 65, "Zn": 3}, "density_g_per_cm3": 3.72, "youngs_modulus_gpa": 45.875, "mean_coordination": 4.029, "mean_bond_length_angstrom": 1.77, "formation_energy_ev_per_atom": -1.707, "static_dielectric_constant": 6.129, "refractive_index": 1.645, "tauc_gap_ev": 4.572, "bulk_modulus_gpa": 29.361, "shear_modulus_gpa": 18.504, "electronic_dielectric_constant": 2.65, "hse06_gap_between_levels_at_gamma_ev": 4.148, "failures": [], "structure_from_the_learned_potential": {"cubic_cell_side_angstrom": 11.625, "positions_angstrom": {"Ge": [[6.989, 6.152, 3.534], [11.301, 5.628, 6.395], [7.374, 7.018, 7.725], [1.83, 6.527, 10.342], [9.193, 7.567, 5.26], [7.256, 10.905, 6.901], [0.362, 3.97, 3.756], [9.176, 10.137, 3.24], [6.896, 2.435, 7.45], [0.203, 2.377, 1.311], [9.716, 3.534, 8.441], [0.858, 1.671, 5.657], [2.849, 6.402, 6.471], [8.409, 8.0, 10.513], [5.66, 4.923, 6.184], [2.797, 1.707, 0.095], [0.796, 11.193, 11.613], [10.656, 8.731, 0.712], [5.945, 1.222, 0.081], [7.17, 3.598, 10.265], [4.62, 10.394, 5.27], [6.739, 6.037, 0.547], [5.074, 8.106, 2.06], [4.232, 7.872, 8.793], [6.107, 10.073, 9.793], [2.599, 8.098, 3.909], [0.655, 3.475, 10.187], [0.914, 6.603, 1.81], [6.052, 10.98, 2.651], [1.728, 10.466, 5.96], [9.373, 0.891, 5.069]], "O": [[10.989, 4.833, 4.88], [1.269, 4.986, 9.659], [5.896, 7.522, 8.447], [5.774, 5.382, 4.53], [0.814, 7.772, 9.774], [1.319, 5.713, 6.957], [5.168, 0.091, 4.093], [10.707, 1.781, 5.763], [6.307, 0.791, 1.729], [8.812, 11.204, 6.209], [6.422, 7.761, 3.161], [6.372, 0.841, 6.907], [0.823, 10.503, 7.44], [11.055, 2.799, 2.802], [11.419, 3.565, 0.081], [4.152, 5.288, 6.947], [0.526, 9.642, 0.714], [4.098, 9.212, 4.142], [9.93, 8.811, 10.733], [7.893, 7.994, 6.378], [5.775, 11.617, 10.509], [2.508, 11.605, 0.189], [1.649, 8.925, 5.21], [6.269, 4.91, 10.927], [10.953, 7.078, 1.164], [4.481, 9.507, 9.411], [8.062, 1.931, 4.672], [0.472, 11.082, 9.906], [7.466, 10.459, 3.489], [8.555, 6.249, 4.284], [8.757, 4.121, 9.786], [7.065, 5.374, 7.159], [5.921, 3.162, 6.136], [9.709, 8.906, 4.326], [7.046, 9.058, 10.84], [6.08, 9.917, 6.078], [7.303, 2.257, 11.365], [3.416, 10.934, 6.371], [6.189, 2.994, 8.924], [1.029, 5.02, 2.558], [7.326, 10.325, 8.53], [3.223, 7.898, 7.356], [5.257, 9.824, 1.65], [3.467, 7.621, 2.379], [8.637, 2.45, 7.551], [1.49, 3.002, 4.676], [1.95, 6.33, 0.436], [8.557, 7.18, 8.973], [4.464, 2.157, 0.05], [1.546, 1.805, 7.221], [11.389, 0.775, 0.75], [1.909, 2.212, 10.252], [1.211, 0.126, 4.882], [2.963, 6.58, 4.774], [3.527, 6.719, 9.867], [10.608, 7.214, 6.207], [10.226, 4.926, 7.576], [7.014, 5.199, 2.067], [5.437, 7.177, 0.61], [11.135, 2.703, 9.056], [1.975, 2.437, 1.453], [1.063, 7.831, 3.025], [8.261, 6.784, 0.132], [9.426, 9.601, 1.618], [9.983, 11.61, 3.68]], "Zn": [[0.71, 9.345, 8.903], [0.926, 0.684, 8.531], [6.275, 1.536, 4.813]]}}, "structure_relaxed_by_dft": {"cubic_cell_side_angstrom": 11.59, "positions_angstrom": {"Ge": [[6.97, 6.153, 3.508], [11.282, 5.631, 6.391], [7.376, 7.006, 7.7], [1.806, 6.49, 10.265], [9.178, 7.568, 5.25], [7.243, 10.825, 6.863], [0.376, 3.986, 3.748], [9.179, 10.121, 3.238], [6.851, 2.381, 7.433], [0.185, 2.349, 1.344], [9.683, 3.468, 8.399], [0.855, 1.697, 5.671], [2.861, 6.389, 6.441], [8.41, 7.99, 10.468], [5.663, 4.904, 6.163], [2.799, 1.688, 0.12], [0.806, 11.136, 0.026], [10.638, 8.683, 0.717], [5.956, 1.234, 0.094], [7.139, 3.612, 10.211], [4.577, 10.35, 5.273], [6.711, 6.042, 0.521], [5.031, 8.099, 2.024], [4.238, 7.858, 8.754], [6.112, 10.053, 9.772], [2.559, 8.076, 3.882], [0.635, 3.435, 10.174], [0.915, 6.556, 1.777], [6.051, 10.938, 2.652], [1.681, 10.446, 5.948], [9.349, 0.91, 5.058]], "O": [[10.985, 4.926, 4.825], [1.23, 4.941, 9.609], [5.917, 7.488, 8.482], [5.753, 5.398, 4.514], [0.785, 7.723, 9.681], [1.329, 5.73, 6.972], [5.157, 0.072, 4.091], [10.666, 1.82, 5.776], [6.339, 0.791, 1.739], [8.797, 11.151, 6.166], [6.388, 7.76, 3.125], [6.329, 0.79, 6.883], [0.759, 10.486, 7.421], [11.011, 2.791, 2.841], [11.361, 3.533, 0.103], [4.149, 5.262, 6.929], [0.565, 9.567, 0.739], [4.066, 9.17, 4.131], [9.934, 8.812, 10.691], [7.862, 8.011, 6.35], [5.778, 0.023, 10.463], [2.524, 11.544, 0.217], [1.605, 8.91, 5.18], [6.231, 4.934, 10.85], [10.91, 7.01, 1.121], [4.481, 9.49, 9.39], [8.024, 1.937, 4.672], [0.453, 11.045, 9.911], [7.462, 10.414, 3.502], [8.54, 6.255, 4.262], [8.727, 4.127, 9.717], [7.08, 5.358, 7.126], [5.921, 3.143, 6.104], [9.741, 8.894, 4.32], [7.058, 9.055, 10.835], [6.028, 9.836, 6.082], [7.299, 2.288, 11.335], [3.372, 10.918, 6.365], [6.138, 2.983, 8.891], [1.074, 4.968, 2.508], [7.337, 10.263, 8.503], [3.28, 7.906, 7.277], [5.233, 9.821, 1.622], [3.411, 7.629, 2.334], [8.598, 2.358, 7.55], [1.493, 3.042, 4.709], [1.954, 6.314, 0.396], [8.588, 7.177, 8.925], [4.463, 2.16, 0.091], [1.54, 1.819, 7.239], [11.344, 0.736, 0.796], [1.897, 2.177, 10.239], [1.191, 0.159, 4.866], [2.938, 6.552, 4.736], [3.5, 6.672, 9.777], [10.553, 7.21, 6.261], [10.217, 4.84, 7.517], [6.987, 5.195, 2.041], [5.396, 7.176, 0.568], [11.085, 2.626, 9.057], [1.963, 2.407, 1.482], [1.011, 7.763, 3.024], [8.251, 6.772, 0.125], [9.408, 9.57, 1.611], [9.976, 0.02, 3.657]], "Zn": [[0.612, 9.332, 8.892], [0.905, 0.691, 8.544], [6.231, 1.538, 4.788]]}}, "run_times": ["melt and quench on the learned potential PET-MAD-S 1.6 (with VASP's single points, to correct its pressure), 6 runs (99 to 100 atoms): 5,684 to 7,539 s each on 4 vCPUs (AMD EPYC).", "r²SCAN+rVV10 relaxation in VASP, 6 runs (99 to 100 atoms): 1,471 to 3,508 s each on 16 vCPUs (AMD EPYC, Intel Xeon).", "r²SCAN response to a field in VASP, 4 runs (99 to 100 atoms): 1,955 to 4,357 s each on 16 vCPUs (AMD EPYC, Intel Xeon).", "r²SCAN response to a field in VASP (again, by damped steps, as the Born charges had missed their sum rule) (100 atoms): 9,575 s on 16 vCPUs (AMD EPYC).", "r²SCAN+rVV10 force constants in VASP, 4 runs (99 to 100 atoms): 1,395 to 2,209 s each on 16 vCPUs (AMD EPYC).", "r²SCAN+rVV10 elastic constants in VASP, 6 runs (99 to 100 atoms): 2,573 to 4,827 s each on 16 vCPUs (AMD EPYC, Intel Xeon).", "HSE06 levels in VASP, 4 runs (99 to 100 atoms): 332 to 660 s each on 16 vCPUs (AMD EPYC, Intel Xeon).", "r²SCAN optical spectrum in VASP, 4 runs (99 to 100 atoms): 1,130 to 1,898 s each on 16 vCPUs (AMD EPYC, Intel Xeon)."]}